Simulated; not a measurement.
{"formula": "Zn9In3Ga2", "space_group": "Immm", "property": "relaxed structure and formation energy", "method": {"name": "r²SCAN", "program": "dft", "known_error": "On alloys and other crystals with few anions or none in our tests, it missed measured formation enthalpies by 0.05 eV per atom and volumes by 1.5% on average. Its competing phases and elements may have used any of our builds. Put on one zero, their energies agreed within 0.13 meV per atom in nine of ten, but about one magnetic run in fifty ended in another state."}, "notes": ["The hull is built from a list of measured and predicted phases of these elements, in the same method. Most of those were relaxed by a learned potential and then loosely by DFT, which in a few left the potential's cell as it was.", "The states at the Fermi level are averaged over about 0.1 eV.", "A label such as Zn1 counts that element's sites, in the structure's order.", "The formation energy is relative to hcp Zn, tetragonal In and α-Ga.", "Our list of phases has no other structure of this formula, so none was compared."], "structure": {"cell": {"a": 4.038, "b": 10.117, "c": 12.158}, "sites": [["Zn", "2a", 0, 0, 0], ["Zn", "8l", 0, 0.1262, 0.3554], ["Zn", "8l", 0, 0.2115, 0.1517], ["In", "2d", 0.5, 0, 0.5], ["In", "4j", 0.5, 0, 0.2089], ["Ga", "4h", 0, 0.3194, 0.5]], "relaxed_in": "r²SCAN", "before_relaxation": {"source": "a calculated one from the Alexandria database", "space_group": "Immm", "cell": {"a": 4.61, "b": 9.349, "c": 12.306}, "sites": [["Zn", "2a", 0, 0, 0], ["Zn", "8l", 0, 0.1379, 0.3347], ["Zn", "8l", 0, 0.2305, 0.1286], ["In", "2d", 0.5, 0, 0.5], ["In", "4j", 0.5, 0, 0.2145], ["Ga", "4h", 0, 0.3227, 0.5]]}}, "values": {"formation_energy_eV_per_atom": 0.095, "energy_above_hull_meV_per_atom": 98, "cohesive_energy_eV_per_atom": 1.77, "band_gap_eV": 0.0, "states_at_fermi_level_per_eV_per_atom": 0.32, "unenhanced_sommerfeld_coefficient_mJ_per_K2_per_mol_of_atoms": 0.75, "density_g_per_cm3": 7.17, "volume_Å3_per_atom": 17.74, "magnetic_order": "none", "dimensions_of_bonding": 3, "is_polar": false, "nearest_neighbours_Å": {"Zn–Zn": 2.55, "Zn–Ga": 2.63, "Zn–In": 2.97}, "neighbours": {"Zn1": "4 Ga at 2.72 Å, 4 Zn at 2.83 Å and 4 In at 3.24 Å [cuboctahedron]", "Zn2": "4 Zn (1 at 2.55, 2 at 2.60 and 1 at 2.62 Å), 1 Ga at 2.63 Å and 4 In (2 at 2.97 and 2 at 2.98 Å)", "Zn3": "6 Zn (4 at 2.60 to 2.83 and 2 at 3.22 Å), 2 Ga at 2.75 Å and 4 In (2 at 3.02, 1 at 3.38 and 1 at 3.45 Å)", "In1": "12 Zn (8 at 2.97 and 4 at 3.45 Å) and 2 In at 3.54 Å", "In2": "12 Zn at 2.98 to 3.38 Å, 2 Ga at 3.13 Å and 1 In at 3.54 Å", "Ga": "8 Zn (2 at 2.63, 2 at 2.72 and 4 at 2.75 Å) and 2 In at 3.13 Å"}, "shortest_distances_of_other_pairs_Å": {"Ga–Ga": 3.65}, "lowest_mixture_of_other_formulas": [{"formula": "Zn", "share_of_atoms": 0.536}, {"formula": "ZnIn2", "space_group": "Fm-3m", "share_of_atoms": 0.321, "formation_energy_eV_per_atom": -0.011, "structure_is_from": "Alexandria"}, {"formula": "Ga", "share_of_atoms": 0.143}], "energy_above_that_mixture_meV_per_atom": 98}, "notes_on_the_results": {"notes": ["DFT reaches this structure both by itself and after a learned potential has taken the relaxation's first steps. No distortion of lower symmetry was looked for, except any that an order of spins or orbitals brings, so the crystal may be unstable against one.", "No lower state came from starting with parallel spins."]}, "run_times": {"relaxation_and_ground_state": ["The learned potential PET-MAD, first guess at the structure, which DFT may not use (14 atoms): 12 s on 4 vCPUs (Intel Xeon).", "r²SCAN single point, 5 runs (14 atoms): from 17 s (40 k-points, spin-polarised) to 32 s (135 k-points, spin-polarised, light settings) on 4 vCPUs (Intel Xeon), summing to 1.9 min.", "r²SCAN single point (14 atoms, 375 k-points): 10 s on 16 vCPUs (Intel Xeon).", "r²SCAN relaxation, 4 runs (14 atoms): from 12 s (81 k-points, 7 steps) to 30 s (375 k-points, 5 steps) on 16 vCPUs (Intel Xeon), summing to 81 s.", "r²SCAN single point with band energies (14 atoms, 192 k-points, bands at 166 k-points): 27 s on 16 vCPUs (Intel Xeon).", "Together these used 40 vCPU-minutes."]}}